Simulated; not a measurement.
{"formula": "Ag3P11", "space_group": "Cm", "property": "point defect", "of": {"defect": "As on P's site", "site": ["P", "2a", 0.8104, 0, 0.0399]}, "method": {"name": "r²SCAN supercell at one k-point, searched from several starting structures in PBEsol, corrected for its size, and set against HSE06's band edges", "program": "VASP 6.6.1, with our DFT code for the band edges and the permittivity, and pydefect 0.10.1 for the correction"}, "caution": "Some of these results are doubtful; see the notes after them.", "values": {"host_band_gap_eV": 1.45, "stable_charges": [0], "transition_levels": [], "formation_energy_with_fermi_level_at_valence_band_top_eV": {"0": 0.03, "-1": 1.87, "-2": 3.22}, "formation_energy_with_fermi_level_in_mid_gap_eV": 0.03, "growth_for_these_energies": {"favours_the_defect": "most", "chemical_potentials_from_elements_at_0_K_eV": {"As": 0.0, "P": -0.08}, "in_equilibrium_with": ["elemental Ag", "elemental As"]}}, "structure": {"cell": {"a": 13.049, "b": 7.587, "c": 6.637, "beta": 118.92}, "sites": [["Ag", "2a", 0, 0, 0], ["Ag", "2a", 0.2921, 0, 0.0269], ["Ag", "2a", 0.589, 0, 0.7982], ["P", "2a", 0.0832, 0, 0.7245], ["P", "2a", 0.4917, 0, 0.0485], ["P", "2a", 0.8104, 0, 0.0399], ["P", "4b", 0.0209, 0.2443, 0.5272], ["P", "4b", 0.0802, 0.2713, 0.2622], ["P", "4b", 0.2627, 0.3507, 0.498], ["P", "4b", 0.3333, 0.2775, 0.2676]], "relaxed_in": "r²SCAN", "starting_structure": "a measured one from the Crystallography Open Database"}, "ground_state": {"method": "r²SCAN", "program": "our DFT code", "energy_above_hull_meV_per_atom": 0, "magnetic_order": "none"}, "notes_on_the_results": {"notes": ["Charges from +2 to −2 were calculated, in a supercell of 56 atoms whose images lie 10.1 Å apart. There, at one mean-value k-point, away from Γ, VASP relaxed 19 defect structures with PBEsol, and then, with r²SCAN, the best at each charge that the defect held. A relaxation stops, often at its first step in the second functional, once it is predicted to gain under 4 meV more in the first or 8 meV in the second, and that gain is counted. One that runs out of steps may have up to 50 meV left. The size correction (after Kumagai and Oba) uses a static permittivity of 10.5 to 11.4 by axis. Of three sites it is on the one that is lowest at a charge of 0, by 0.04 and 0.20 eV in PBEsol. Its other charges were started only there, and on another site its levels may differ. Of the seven sites that P has, only three were calculated.", "Aligned by the mean electrostatic potential, HSE06's valence-band top lies 0.31 eV below r²SCAN's, and its conduction-band bottom 0.16 eV above r²SCAN's, whose gap is 0.98 eV with the supercell's settings. Unless it is said below, a deep level stays put while those edges move, so its depth changes by that edge's shift.", "The defect is neutral at every Fermi level, with no level in the gap. No negative state was found to be stable in the gap (though the crossing (0/−2) lies only 0.15 eV inside the conduction band).", "At a charge of 0, it has 2 P at 2.32 Å and 2 Ag at 2.64 to 2.72 Å, where P had 2 P at 2.19 Å and 2 Ag at 2.54 to 2.61 Å.", "At a charge of −2 it or the atoms near it can rearrange, but the best such structure that was found misses being stable by 0.30 eV where it comes nearest: it has 2 P at 2.31 to 2.34 Å and 2 Ag at 2.65 to 2.78 Å, where P had 2 P at 2.19 Å and 2 Ag at 2.54 to 2.61 Å, and 2 P atoms have moved 0.8 to 1.1 Å off their sites.", "At a charge of −1, where it isn't stable, the last carriers may be the band's own, which only so small a cell holds near the defect. An electron that might trap itself beside it wasn't sought. Only the nearest neighbours are listed, so longer bonds may be left out.", "The remaining notes are on the crystal's structure and ground state.", "At its size, the gap in r²SCAN is typically 20 to 40% too narrow, by our tests, and can be under half the real one."], "on_the_method": {"known_error": "This sort of defect wasn't checked systematically, but donors' levels deeper than 0.1 eV were 0.4 eV from measured ones on average, and anion vacancies' 0.6 eV; formation energies were 0.5 eV off for Schottky and Frenkel pairs, nearly all in halides, and a like calculation of neutral oxygen vacancies was 0.8 eV off."}}, "run_times": {"this_property": ["Our DFT code, r²SCAN single point (14 atoms, 30 k-points): 5 s on 4 vCPUs (AMD EPYC).", "Our DFT code, HSE06 single point with band energies (14 atoms, 48 k-points, bands at 2 k-points): 5.2 min on 16 vCPUs (Intel Xeon).", "Our DFT code, r²SCAN single point with band energies (14 atoms, 75 k-points, bands at 4 k-points): 10 s on 4 vCPUs (AMD EPYC).", "Our DFT code, r²SCAN DFPT Γ-point phonons, permittivity and Born charges with their ground state (14 atoms, 75 k-points, further k-points of its own for the field's response): 99 s on 16 vCPUs (AMD EPYC).", "pydefect, finite-size charge corrections, 15 runs: 2 to 3 s each on 4 vCPUs, summing to 36 s.", "Its runs, timed or not, include those on the perfect crystal, and any on an element, but not those behind its hull of competing phases."]}}